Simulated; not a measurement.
{"material": "Hf0.5Zr0.5O2 with Al on 12.5% of the cation sites and Mo on 6.25% of the cation sites, stress-free", "wanted": "its permittivity, stiffness and piezoelectric constants", "series": ["Hf0.5Zr0.5O2 with 2n Al on cation sites and n Mo on cation sites, in a cell of 32 formula units, stress-free: the number n changes", "Fluorite oxides with 4 Al on cation sites and 2 Mo on cation sites, in a cell of 32 formula units, stress-free: the host changes", "Hf0.5Zr0.5O2 with 4 X on cation sites and 2 Mo on cation sites, in a cell of 32 formula units, stress-free: the element X changes"], "method": "Plane-wave PAW DFT in our DFT code, at 0 K, in a neutral periodic cell of 32 formula units, Hf13Zr13Al4Mo2O64, with a smooth cutoff centred at 570 eV (510 in HSE06). Structures were searched with the learned potential PET-MAD, and relaxed on the forces of r²SCAN+rVV10. The cations are in one fixed quasi-random arrangement. The search for the tetragonal phase leans against forms in which Hf and Zr lose their eighth bond, so such a form can lie lower. The cell's edges are relaxed and its angles held, but for the monoclinic one. Values in r²SCAN, PBEsol, LDA and HSE06 are each relaxed again in that functional, on its own lattice. Gaps are between the last filled and the first empty level on four k-points that include Γ, after a search for lower electronic states. Optical permittivities and Born charges are by perturbation theory, on k-points that our DFT code refines. The ions' harmonic response, the stiffness and the Berry phases are by finite differences on the k-point (¼, ¼, ¼), and in HSE06 on those four points.", "definitions": "Permittivities are relative and at fixed strain, stiffnesses are at fixed field, and piezoelectric constants are the proper ones. All are those of one domain, with no part from moving walls, hopping defects or a change of phase. Axes 1, 2 and 3 are x, y and z, which lie along or near each cell's a, b and c. In the polar phase a is the long axis, and c points along the polarisation as counted from the fluorite structure. The tetragonal phase has a cell like the fluorite's, and its fourfold axis is that of its largest shift, which is usually a. d33f is along c, with the plane across it clamped. A mean is a third of the trace. The effective polar frequency is that at which one vibration with all the Born charges' strength would give the ions' part of the permittivity. The shifts are means along axis 3, for a field or a strain along it, and linearity is tested only there. Coordinations are Hoppe's effective ones.", "known_errors": ["Mean errors of r²SCAN+rVV10 against measurements at room temperature, with marks that were set beforehand: monoclinic and polar fluorites' static permittivity, 17% on 4 values (mark 25%); bulk yttria-stabilised zirconia's static permittivity, 21% on 4 values (mark 20%) and 44% on 1 change with doping, which misses; doped tetragonal and cubic films' static permittivity, 41% on 6 values (mark 25%), which misses; yttria-stabilised zirconia's optical permittivity, 9% on 1 value (mark 10%).", "For HfO2 and its alloys alone, the sizes were off by these amounts: static permittivity −31 to +145% (8 values).", "For ZrO2 and its alloys alone, the sizes were off by these amounts: static permittivity −11 to +27% (6 values); optical permittivity +9% (1 value).", "Laboratories differ by up to about half on these permittivities. Stiffnesses, piezoelectric constants, strained films and uncompensated vacancies weren't checked against measurements.", "Against denser k-meshes, in one or two doped cells, the semilocal permittivities, stiffnesses and e33 moved by 0.2% at most, and the shears' e by under 2%, but the one k-point splits tetragonal HfO2's two equal principal values by up to 6%.", "In 16 polar cells VASP, along our DFT code's patterns of shifts, differed on average by 2.9% in the ions' part of ε33, 3.7% in e33 and 0.6% in C33.", "In 3 doped hafnias, the standard deviation between two or three quasi-random arrangements was 0 to 2% in the monoclinic phase's mean static permittivity, 1 to 5% in the polar one's, 18 to 39% in the tetragonal one's and 7 to 43% in e33.", "In 5 doped zirconias, the standard deviation between two or three quasi-random arrangements was 0 to 1% in the monoclinic phase's mean static permittivity, 1 to 10% in the polar one's, 2 to 7% in the tetragonal one's and 3 to 32% in e33."], "doubts": ["Some of these results are doubtful; see the notes after them."], "phases": {"polar orthorhombic (Pca2₁)": {"mean_static_permittivity": {"r²SCAN+rVV10": 26.5, "r²SCAN": 28.8, "PBEsol": 27.6, "LDA": 27.0}, "static_permittivity_11_22_33": {"r²SCAN+rVV10": [19.6, 29.3, 30.5], "r²SCAN": [20.1, 32.2, 34.1], "PBEsol": [21.0, 30.9, 30.9], "LDA": [20.5, 30.0, 30.5]}, "mean_optical_permittivity": {"r²SCAN+rVV10": 4.9, "r²SCAN": 4.85, "PBEsol": 5.37, "LDA": 5.43}, "e33_C_per_m2": {"r²SCAN+rVV10": -2.05, "r²SCAN": -2.39, "PBEsol": -1.96, "LDA": -2.53}, "e31_C_per_m2": {"r²SCAN+rVV10": -2.91, "r²SCAN": -4.14, "PBEsol": -2.74, "LDA": -2.66}, "e32_C_per_m2": {"r²SCAN+rVV10": -2.07, "r²SCAN": -2.03, "PBEsol": -2.05, "LDA": -2.61}, "e15_C_per_m2": {"r²SCAN+rVV10": -0.58, "r²SCAN": -0.74, "PBEsol": -0.59, "LDA": -0.58}, "e24_C_per_m2": {"r²SCAN+rVV10": 0.62, "r²SCAN": 0.35, "PBEsol": 0.67, "LDA": 0.72}, "d33_pm_per_V": {"r²SCAN+rVV10": -3.4, "r²SCAN": -6.2, "PBEsol": -3.4, "LDA": -5.3}, "d31_pm_per_V": {"r²SCAN+rVV10": -12.1, "r²SCAN": -33.4, "PBEsol": -11.6, "LDA": -8.7}, "d32_pm_per_V": {"r²SCAN+rVV10": -2.6, "r²SCAN": 2.1, "PBEsol": -3.2, "LDA": -5.3}, "d15_pm_per_V": {"r²SCAN+rVV10": -13.4, "r²SCAN": -32.6, "PBEsol": -14.8, "LDA": -12.9}, "d24_pm_per_V": {"r²SCAN+rVV10": 8.4, "r²SCAN": -0.1, "PBEsol": 9.9, "LDA": 11.1}, "d33f_pm_per_V": {"r²SCAN+rVV10": -6.12, "r²SCAN": -7.67, "PBEsol": -6.29, "LDA": -8.19}, "C11_C22_C33_GPa": {"r²SCAN+rVV10": [244, 346, 362], "r²SCAN": [159, 345, 344], "PBEsol": [242, 328, 345], "LDA": [283, 338, 353]}, "C23_C13_C12_GPa": {"r²SCAN+rVV10": [115, 66, 96], "r²SCAN": [115, 31, 82], "PBEsol": [108, 67, 93], "LDA": [103, 75, 99]}, "C44_C55_C66_GPa": {"r²SCAN+rVV10": [68, 44, 88], "r²SCAN": [64, 27, 77], "PBEsol": [63, 42, 85], "LDA": [65, 51, 100]}, "Hill_bulk_and_shear_moduli_GPa": {"r²SCAN+rVV10": [159, 79], "r²SCAN": [125, 63], "PBEsol": [153, 75], "LDA": [161, 83]}, "gap_eV": {"r²SCAN+rVV10": 2.12, "r²SCAN": 2.19, "PBEsol": 1.85, "LDA": 1.78}, "lattice_constants_A": {"r²SCAN+rVV10": [5.276, 4.989, 5.03], "r²SCAN": [5.313, 4.999, 5.046], "PBEsol": [5.261, 4.986, 5.023], "LDA": [5.195, 4.945, 4.978]}, "no_value": {"HSE06": "It relaxed to a structure nearer to the Pbcn phase. It ended 0.12 Å rms from the pure Pbcn phase, with 0 atoms over 0.7 Å from its sites, and 1% of the way to the monoclinic phase."}, "what_explains_them_in_r²SCAN+rVV10": {"volume_per_cation_site_A3": 33.09, "density_g_per_cm3": 7.573, "by_element": {"Al": {"coordination": 5.0, "bond_A": 1.921, "bader_charge_e": 2.59, "mean_born_charge_e": 3.45, "shift_against_O_pm_per_MV_per_cm": 0.49, "shift_against_O_pm_per_percent_of_strain": -0.97}, "Hf": {"coordination": 6.3, "bond_A": 2.11, "bader_charge_e": 2.73, "mean_born_charge_e": 5.24, "shift_against_O_pm_per_MV_per_cm": 1.17, "shift_against_O_pm_per_percent_of_strain": -1.16}, "Zr": {"coordination": 6.4, "bond_A": 2.13, "bader_charge_e": 2.69, "mean_born_charge_e": 5.32, "shift_against_O_pm_per_MV_per_cm": 1.15, "shift_against_O_pm_per_percent_of_strain": -1.47}, "Mo": {"coordination": 4.7, "bond_A": 1.859, "bader_charge_e": 2.84, "mean_born_charge_e": 6.28, "shift_against_O_pm_per_MV_per_cm": 1.08, "shift_against_O_pm_per_percent_of_strain": -1.72}, "O": {"coordination": 2.9, "bond_A": 2.064, "bader_charge_e": -1.35, "mean_born_charge_e": -2.56}}, "largest_shear_stress_that_the_held_shape_leaves_GPa": 0.3, "anions'_mean_polar_shift_A": 0.189, "effective_polar_frequency_per_cm": 286, "ions'_part_of_the_permittivity_33": {"linear": 25.5, "between fields of ±1 MV/cm": 25.7}, "with_the_ions_clamped": {"e33_C_per_m2": 0.49, "C33_GPa": 451}, "ions'_part_of_e33_C_per_m2": {"linear": -2.54, "between strains of ±0.5%": -2.54}}}, "tetragonal (P4₂/nmc)": {"mean_static_permittivity": {"r²SCAN+rVV10": 29.3, "r²SCAN": 29.9, "PBEsol": 31.2, "LDA": 29.8, "HSE06": 28.6}, "static_permittivity's_principal_values": {"r²SCAN+rVV10": [18.5, 31.0, 38.4], "r²SCAN": [18.5, 31.7, 39.7], "PBEsol": [19.8, 32.5, 41.2], "LDA": [20.0, 31.4, 38.1], "HSE06": [18.2, 30.2, 37.3]}, "mean_optical_permittivity": {"r²SCAN+rVV10": 4.87, "r²SCAN": 4.83, "PBEsol": 5.31, "LDA": 5.34, "HSE06": 4.5}, "Hill_bulk_and_shear_moduli_GPa": {"r²SCAN+rVV10": [181, 65]}, "gap_eV": {"r²SCAN+rVV10": 2.51, "r²SCAN": 2.52, "PBEsol": 2.24, "LDA": 2.22, "HSE06": 3.7}, "lattice_constants_A": {"r²SCAN+rVV10": [5.215, 5.02, 5.035], "r²SCAN": [5.242, 5.032, 5.049], "PBEsol": [5.204, 5.019, 5.033], "LDA": [5.141, 4.979, 4.991], "HSE06": [5.234, 5.025, 5.045]}, "share_of_Hf_and_Zr_with_eight_bonds_of_those_that_vacancies_allow": {"r²SCAN+rVV10": 0.46, "r²SCAN": 0.46, "PBEsol": 0.42, "LDA": 0.62, "HSE06": 0.38}, "what_explains_them_in_r²SCAN+rVV10": {"volume_per_cation_site_A3": 32.95, "density_g_per_cm3": 7.606, "by_element": {"Al": {"coordination": 4.5, "bond_A": 1.851, "bader_charge_e": 2.59, "mean_born_charge_e": 3.29, "shift_against_O_pm_per_MV_per_cm": 0.83}, "Hf": {"coordination": 6.4, "bond_A": 2.123, "bader_charge_e": 2.73, "mean_born_charge_e": 5.24, "shift_against_O_pm_per_MV_per_cm": 1.31}, "Zr": {"coordination": 6.3, "bond_A": 2.131, "bader_charge_e": 2.69, "mean_born_charge_e": 5.31, "shift_against_O_pm_per_MV_per_cm": 1.41}, "Mo": {"coordination": 4.9, "bond_A": 1.871, "bader_charge_e": 2.85, "mean_born_charge_e": 6.15, "shift_against_O_pm_per_MV_per_cm": 1.05}, "O": {"coordination": 2.9, "bond_A": 2.055, "bader_charge_e": -1.35, "mean_born_charge_e": -2.54}}, "anions'_mean_tetragonal_shift_along_a_b_c_A": [0.36, 0.04, 0.01], "effective_polar_frequency_per_cm": 266, "ions'_part_of_the_permittivity_33": {"linear": 31.9, "between fields of ±1 MV/cm": 32.0}}}, "monoclinic (P2₁/c)": {"mean_static_permittivity": {"r²SCAN+rVV10": 21.7, "r²SCAN": 22.3, "PBEsol": 23.0, "LDA": 21.5, "HSE06": 20.9}, "static_permittivity's_principal_values": {"r²SCAN+rVV10": [15.6, 21.0, 28.5], "r²SCAN": [15.8, 21.5, 29.7], "PBEsol": [16.4, 21.4, 31.3], "LDA": [15.8, 20.4, 28.3], "HSE06": [15.7, 21.3, 25.8]}, "mean_optical_permittivity": {"r²SCAN+rVV10": 4.77, "r²SCAN": 4.73, "PBEsol": 5.2, "LDA": 5.23, "HSE06": 4.4}, "Hill_bulk_and_shear_moduli_GPa": {"r²SCAN+rVV10": [202, 79]}, "gap_eV": {"r²SCAN+rVV10": 2.25, "r²SCAN": 2.29, "PBEsol": 1.91, "LDA": 1.86, "HSE06": 3.48}, "lattice_constants_A": {"r²SCAN+rVV10": [5.32, 5.071, 5.088], "r²SCAN": [5.338, 5.085, 5.1], "PBEsol": [5.298, 5.066, 5.103], "LDA": [5.238, 5.021, 5.072], "HSE06": [5.328, 5.083, 5.094]}, "what_explains_them_in_r²SCAN+rVV10": {"angles_deg": [90.0, 90.0, 98.5], "volume_per_cation_site_A3": 33.94, "density_g_per_cm3": 7.385, "by_element": {"Al": {"coordination": 4.9, "bond_A": 1.898, "bader_charge_e": 2.59, "mean_born_charge_e": 3.4, "shift_against_O_pm_per_MV_per_cm": 0.57}, "Hf": {"coordination": 6.4, "bond_A": 2.115, "bader_charge_e": 2.72, "mean_born_charge_e": 5.21, "shift_against_O_pm_per_MV_per_cm": 0.63}, "Zr": {"coordination": 6.4, "bond_A": 2.121, "bader_charge_e": 2.68, "mean_born_charge_e": 5.23, "shift_against_O_pm_per_MV_per_cm": 0.58}, "Mo": {"coordination": 5.0, "bond_A": 1.895, "bader_charge_e": 2.84, "mean_born_charge_e": 6.05, "shift_against_O_pm_per_MV_per_cm": 0.7}, "O": {"coordination": 3.0, "bond_A": 2.068, "bader_charge_e": -1.35, "mean_born_charge_e": -2.52}}, "largest_shear_stress_that_the_held_shape_leaves_GPa": 0.4, "effective_polar_frequency_per_cm": 317, "ions'_part_of_the_permittivity_33": {"linear": 16.1, "between fields of ±1 MV/cm": 16.1}}}}, "changes": {"from": "Hf0.5Zr0.5O2, stress-free", "the polar phase's mean static permittivity": {"r²SCAN+rVV10": 3.6, "r²SCAN": 5.2, "PBEsol": 3.4, "LDA": 4.3, "methods_agree_on_the_sign": "yes"}, "the polar phase's e33, in C/m²": {"r²SCAN+rVV10": -0.53, "r²SCAN": -1.02, "PBEsol": -0.52, "LDA": -0.92, "methods_agree_on_the_sign": "yes"}, "the polar phase's d33 with its plane clamped, in pm/V": {"r²SCAN+rVV10": -2.24, "r²SCAN": -4.19, "PBEsol": -2.47, "LDA": -4.03, "methods_agree_on_the_sign": "yes"}, "the tetragonal phase's mean static permittivity": {"r²SCAN+rVV10": -30.9, "r²SCAN": -47.4, "PBEsol": -32.2, "LDA": -16.4, "HSE06": -34.3, "methods_agree_on_the_sign": "yes"}, "the monoclinic phase's mean static permittivity": {"r²SCAN+rVV10": 3.2, "r²SCAN": 3.5, "PBEsol": 3.6, "LDA": 3.0, "HSE06": 2.8, "methods_agree_on_the_sign": "yes"}}, "r²SCAN+rVV10_structure_of_the_polar_phase": {"cell_A": [[10.551, 0.0, 0.0], [0.0, 9.977, 0.0], [0.0, 0.0, 10.06]], "fractional_positions": {"Al": "0.9752 0.0050 0.9972; 0.4638 0.4938 0.4882; 0.5184 0.2390 0.2325; 0.2769 0.4988 0.7312", "Hf": "0.9870 0.9935 0.5008; 0.0155 0.7634 0.2461; 0.9964 0.4940 0.4981; 0.0152 0.2498 0.7498; 0.7393 0.7665 0.4946; 0.7314 0.2669 0.5030; 0.5159 0.7549 0.2507; 0.4753 0.4814 0.0199; 0.5095 0.2612 0.7562; 0.2670 0.9957 0.2467; 0.2338 0.7507 0.0005; 0.2345 0.7541 0.4980; 0.2296 0.2581 0.9996", "Zr": "0.0230 0.7584 0.7571; 0.9818 0.4855 0.0096; 0.0178 0.2495 0.2505; 0.7689 0.9931 0.7499; 0.7634 0.0024 0.2437; 0.7412 0.7518 0.0057; 0.7575 0.4884 0.2674; 0.7249 0.2561 0.0114; 0.4847 0.9873 0.9970; 0.4894 0.0086 0.4906; 0.2613 0.9932 0.7590; 0.2660 0.4866 0.2599; 0.2438 0.2627 0.5098", "Mo": "0.7838 0.4981 0.7444; 0.5082 0.7516 0.7315", "O": "0.8517 0.8419 0.8633; 0.8917 0.8551 0.6187; 0.8614 0.8609 0.3684; 0.9007 0.8683 0.1132; 0.9362 0.5832 0.8210; 0.8169 0.5925 0.5851; 0.9293 0.5962 0.3324; 0.8161 0.5894 0.0848; 0.8393 0.3664 0.8710; 0.9019 0.3669 0.6276; 0.8666 0.3565 0.3813; 0.8788 0.3509 0.1288; 0.9330 0.0879 0.8354; 0.8248 0.1010 0.5842; 0.9253 0.0945 0.3316; 0.8239 0.0931 0.0715; 0.5974 0.8548 0.8599; 0.6390 0.8911 0.6210; 0.6147 0.8963 0.3713; 0.6432 0.8880 0.1168; 0.6907 0.6206 0.8262; 0.5677 0.6545 0.5891; 0.6833 0.6647 0.3274; 0.5707 0.6474 0.0794; 0.5862 0.3692 0.9051; 0.6683 0.3823 0.6737; 0.6196 0.4219 0.4270; 0.6209 0.3811 0.1566; 0.6717 0.1381 0.8422; 0.5739 0.1637 0.5842; 0.6727 0.1703 0.3290; 0.5721 0.1424 0.0912; 0.3559 0.8562 0.8757; 0.3973 0.8545 0.6318; 0.3628 0.8654 0.3797; 0.3955 0.8551 0.1252; 0.4480 0.6164 0.8245; 0.3263 0.5979 0.5801; 0.4322 0.5989 0.3372; 0.3189 0.5902 0.0853; 0.3390 0.3884 0.8762; 0.4078 0.3784 0.6317; 0.3650 0.3702 0.3907; 0.3855 0.3382 0.1371; 0.4274 0.0969 0.8294; 0.3260 0.0931 0.5813; 0.4327 0.1081 0.3217; 0.3188 0.0859 0.0669; 0.1018 0.8941 0.8932; 0.1425 0.8900 0.6310; 0.1105 0.8932 0.3798; 0.1554 0.8703 0.1411; 0.1896 0.6426 0.8205; 0.0693 0.6597 0.5757; 0.1769 0.6520 0.3317; 0.0662 0.6520 0.0738; 0.0845 0.3650 0.8941; 0.1544 0.3969 0.6427; 0.1162 0.3882 0.3828; 0.1347 0.3882 0.1321; 0.1838 0.1596 0.8226; 0.0748 0.1563 0.5766; 0.1831 0.1566 0.3303; 0.0706 0.1361 0.0806"}}, "notes_on_the_results": {"doubts": ["The polar phase's softest strain has a modulus of 40 GPa in r²SCAN+rVV10, 21 GPa in r²SCAN, 38 GPa in PBEsol and 43 GPa in LDA, so the constants d that involve it are uncertain.", "In every method the tetragonal cell has distorted with the cell's own period, and only 38 to 62% of the Hf and Zr that could have eight bonds keep them. That can halve its permittivity."]}, "run_times": ["one phase's search with PET-MAD, and its r²SCAN+rVV10 relaxations in our DFT code, 6 runs (96 atoms): 243 to 772 s each on 8 vCPUs (AMD EPYC, Intel Xeon).", "r²SCAN+rVV10 relaxations and responses to fields and strains, for 3 phases, in our DFT code (96 atoms): 4,956 s on 16 vCPUs (Intel Xeon).", "the phases relaxed again in r²SCAN, in our DFT code, with steps from PET-MAD (96 atoms): 415 s on 8 vCPUs (Intel Xeon).", "r²SCAN relaxations and responses to fields and strains, for 3 phases, in our DFT code (96 atoms): 2,346 s on 16 vCPUs (Intel Xeon).", "the phases relaxed again in PBEsol, in our DFT code, with steps from PET-MAD (96 atoms): 170 s on 8 vCPUs (Intel Xeon).", "PBEsol relaxations and responses to fields and strains, for 3 phases, in our DFT code (96 atoms): 5,127 s on 16 vCPUs (Intel Xeon).", "the phases relaxed again in LDA, in our DFT code, with steps from PET-MAD (96 atoms): 127 s on 8 vCPUs (AMD EPYC).", "LDA relaxations and responses to fields and strains, for 3 phases, in our DFT code (96 atoms): 2,686 s on 16 vCPUs (AMD EPYC).", "HSE06 relaxations and responses to fields and strains, for 3 phases, in our DFT code (96 atoms): 499 s on one H100."]}